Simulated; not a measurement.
{"formula": "MgZn3Se4", "space_group": "P-43m", "property": "surface energy and band edges", "of": {"face": "(3 3 1)", "terminations": ["half a plane of Se, with MgZn (out of MgZn3) at 0.34 Å and 4 Se at 1.32 Å beneath it as cut", "2 Zn (out of MgZn3), with half a plane of Se at 0.32 Å and MgZn3 at 1.32 Å beneath it as cut"]}, "method": {"name": "r²SCAN on a slab", "program": "dft"}, "notes": ["The cut isn't flat, but goes round some atoms.", "The cut breaks 6.3 Zn–Se (2.46 Å) and 2.1 Mg–Se (2.55 Å) bonds per nm², for the two new faces together.", "The slab's two sides differ, so its energy and stress are their means, and any pair of numbers is in the order of the terminations.", "The slab is bare and stoichiometric. A learned potential (PET-OMat) chose its cut.", "The remaining notes are on the crystal's structure and ground state.", "The gap in r²SCAN is typically 20 to 30% too narrow, by our tests."], "caution": "Some of these results are doubtful; see the notes after them.", "values": {"mean_surface_energy_J_per_m2": null, "ionisation_energy_eV": null, "electron_affinity_eV": null}, "structure": {"cell": {"a": 5.738}, "sites": [["Mg", "1a", 0, 0, 0], ["Zn", "3c", 0, 0.5, 0.5], ["Se", "4e", 0.2562, 0.2562, 0.2562]], "relaxed_in": "r²SCAN", "starting_structure": "an ordered model of a disordered alloy, made by putting other elements into a structure from the Materials Project or the Crystallography Open Database and relaxing it with the learned potential PET-OMat", "slab": {"atoms": 96, "thickness_A": 15.8, "surface_cell": {"a": 8.11, "b": 18.14, "gamma": 77.1}}}, "ground_state": {"method": "r²SCAN", "program": "dft", "energy_above_hull_meV_per_atom": 14, "magnetic_order": "none"}, "notes_on_the_results": {"notes": ["As cut, the slab has an electric field inside, from a polar cut or from charge that passes between its sides, and it wasn't relaxed. Another termination of this face needn't have one. Such a field tilts a slab's levels, and makes its energy depend on its thickness. So its figures are unreliable, and none is given as a value."], "on_the_method": {"known_error": "None applies, since it gives no value."}}, "run_times": {"this_property": ["The learned potential PET-OMat, first guess at the structure, which DFT may not use (8 atoms): 9 s on 4 vCPUs (AMD EPYC).", "The learned potential PET-OMat, screening and relaxations of candidate slabs, 4 runs (at most 128 atoms): from 31 s (1 face) to 2.2 min (9 faces) on 16 vCPUs, summing to 5.2 min.", "r²SCAN single point, 9 runs: from 27 s (40 atoms, 12 k-points, cell with vacuum) to 6.3 min (96 atoms, 21 k-points, cell with vacuum) on 16 vCPUs (AMD EPYC), summing to 24 min.", "r²SCAN single point, 10 runs: from 7 s (8 atoms, 72 k-points) to 82 s (8 atoms, 1,176 k-points) on 4 vCPUs (AMD EPYC), summing to 5.0 min.", "r²SCAN relaxation in a fixed cell, 4 runs (cell with vacuum): from 9 s (24 atoms, 9 k-points, 3 steps) to 21 s (40 atoms, 6 k-points, 4 steps) on 16 vCPUs (AMD EPYC), summing to 53 s.", "r²SCAN single point with band energies, 2 runs (cell with vacuum): 40 s (32 atoms, 16 k-points, bands at 20 k-points) and 61 s (40 atoms, 12 k-points, bands at 22 k-points) on 16 vCPUs (AMD EPYC).", "r²SCAN single point with band energies (8 atoms, 54 k-points, bands at 1 k-point): 6 s on 4 vCPUs (AMD EPYC).", "HSE06 single point (8 atoms, 54 k-points): 7 s on 16 vCPUs (AMD EPYC).", "HSE06 single point, 2 runs (24 atoms, cell with vacuum): 3.7 min (9 k-points) and 4.7 min (6 k-points) on 16 vCPUs (AMD EPYC).", "Together these used 11 vCPU-hours.", "These runs were for 5 cuts of its faces together."]}}